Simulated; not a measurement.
{"formula": "Cu2HfTe3", "space_group": "C2/m", "property": "point defect", "of": {"defect": "Nb on Hf's site"}, "method": {"name": "DD-RSH-CAM supercell at one k-point, with the atoms held where r²SCAN left them after a search in PBEsol, and corrected for its size", "program": "VASP 6.6.1, with our DFT code for the band gap and the permittivities, and pydefect 0.10.1 for the correction", "known_error": "Seventeen donors' levels were 0.19 eV from measured ones on average, but the six deeper than 0.1 eV were 0.4 off and the worst 1.7."}, "notes": ["Those differ slightly, which adds to the error of any difference between the runs, and can by itself fail a check.", "Charges from +1 to −3 were calculated, in a supercell of 48 atoms whose images lie 11.0 Å apart. There, at one mean-value k-point, away from Γ, VASP relaxed 22 defect structures with PBEsol, and then, with r²SCAN, the best at each charge that the defect held. A relaxation stops, often at its first step in the second functional, once it is predicted to gain under 4 meV more in the first or 8 meV in the second, and that gain is counted. One that runs out of steps may have up to 50 meV left. The size correction (after Kumagai and Oba) uses a static permittivity of 11 to 22 by axis, from our DFT code's perturbation theory with r²SCAN. That functional gives this crystal a direct gap of only 0.42 eV, so the permittivity is a rough one, from a coarse k-mesh that avoids the points of high symmetry.", "Where Nb has a partly filled d or f shell, its levels are less sure, since its structures and spins come from semilocal functionals, and a hybrid too can misplace such a shell.", "Only the nearest neighbours are listed, so longer bonds may be left out.", "The remaining notes are on the crystal's structure and ground state.", "The ground state's two gaps alone don't show whether spin–orbit coupling has inverted the bands.", "r²SCAN puts Cu's and Ag's filled d levels too high, so such a compound's gap is typically 0.6 to 1.1 eV too narrow, and can close."], "values": {"host_band_gap_eV": 0.59, "stable_charges": [0], "transition_levels": []}, "structure": {"cell": {"a": 20.421, "b": 4.079, "c": 7.314, "beta": 98.89}, "sites": [["Cu", "4i", 0.0487, 0, 0.1492], ["Cu", "4i", 0.2859, 0, 0.5752], ["Hf", "4i", 0.3535, 0, 0.9469], ["Te", "4i", 0.0807, 0, 0.8226], ["Te", "4i", 0.2496, 0, 0.2176], ["Te", "4i", 0.4152, 0, 0.6389]], "relaxed_in": "r²SCAN", "starting_structure": "a measured one from the Crystallography Open Database"}, "ground_state": {"method": "r²SCAN", "program": "our DFT code", "energy_above_hull_meV_per_atom": 0, "magnetic_order": "none"}, "notes_on_the_results": {"notes": ["VASP then ran DD-RSH-CAM on four of the defect's structures and on the perfect cell, with the atoms held. Those are the states that were stable in r²SCAN or might become so, with any other spin that lay lowest in PBEsol but that neither of the two could hold, and the hybrid hasn't tested any other charge. The valence-band top is the perfect cell's highest level, moved by r²SCAN's step from its k-point to the true top, and the gap of 0.6 eV is DD-RSH-CAM's by our DFT code. These values leave out spin–orbit coupling, which narrows the ground state's gap by 0.10 eV. DD-RSH-CAM's share of exact exchange falls from 100% at short range to 7% at long range, which is the inverse of the crystal's electronic permittivity, and is half way between at 0.4 Å. Where a band edge is made of d levels whose shell isn't full, DD-RSH-CAM's gap can be far too wide: by 1 to 3 eV in the monoxides from MnO to NiO (Liu et al., 2020, J. Phys.: Condens. Matter 32, 015502). In our tests it is 0.7 eV too wide in TiO₂, whose shell is empty, and in LiCoO₂, whose cobalt has no moment, it is 6.5 eV where HSE06 gives 4.2. In our tests DD-RSH-CAM gives Cu₂O its measured gap, but makes those of CuCl, CuBr and CuI 0.5 to 0.8 eV too wide.", "The defect is neutral at every Fermi level, with no level found in the gap. No positive state was found to be stable in the gap (though the crossing (+1/0) lies only 0.04 eV inside the valence band). No negative state was found to be stable in the gap (though the crossing (0/−1) lies only 0.04 eV inside the conduction band).", "Counting from the valence-band top, the study from r²SCAN's energies, in HSE06's gap of 0.5 eV, has (+1/0) at 0.16 eV. That puts (+1/0) 0.39 eV below HSE06's conduction-band bottom.", "At a charge of 0, with one unpaired electron and 81% of the atoms' spin on one Nb, it has 6 Te at 2.67 to 3.11 Å and 3 Cu at 2.85 to 3.01 Å, where Hf had 6 Te at 2.74 to 3.12 Å and 3 Cu at 2.85 to 3.01 Å."]}, "run_times": {"this_property": ["Our DFT code, r²SCAN DFPT permittivity and Born charges with their ground state (12 atoms, 135 k-points, 375-point k-mesh for the density and further k-points of its own for the field's response): 16 s on one H100 GPU.", "Our DFT code, RPA@r²SCAN dielectric matrix at one q-point with its ground state (12 atoms, 4 k-points, 1,255 empty bands, 150 eV screening cutoff): 54 s on 16 vCPUs (AMD EPYC).", "Our DFT code, DD-RSH-CAM single point, 2 runs (12 atoms, 64 k-points): 5.0 to 5.3 min each on 16 vCPUs (AMD EPYC).", "Our DFT code, DD-RSH-CAM's screened stand-in single point with band energies, 3 runs (12 atoms, 64 k-points): from 8.4 min (bands at 3 k-points) to 11 min (bands at 11 k-points) on 16 vCPUs (AMD EPYC), summing to 30 min.", "Our DFT code, r²SCAN single point (12 atoms, 36 k-points): 8 s on 4 vCPUs (AMD EPYC 9R45).", "Our DFT code, HSE06 single point with band energies, 3 runs (12 atoms, 64 k-points): from 3.5 min (bands at 3 k-points) to 6.2 min (bands at 10 k-points) on 16 vCPUs (AMD EPYC), summing to 15 min.", "Our DFT code, HSE06 single point (12 atoms, 64 k-points): 3.0 min on 16 vCPUs (AMD EPYC).", "Our DFT code, r²SCAN single point with band energies (12 atoms, 80 k-points, bands at 4 k-points): 13 s on 4 vCPUs (Intel Xeon 6975P-C).", "Our DFT code, r²SCAN DFPT permittivity and Born charges with their ground state (12 atoms, 36 k-points): 3.2 min on 16 vCPUs (AMD EPYC).", "Our DFT code, r²SCAN DFPT Γ-point phonons with their ground state (12 atoms, 36 k-points): 29 min on 16 vCPUs (Intel Xeon).", "pydefect, finite-size charge corrections, 32 runs: 2 to 3 s each on 4 vCPUs (AMD EPYC), summing to 82 s.", "Its runs, timed or not, include those on the perfect crystal, and the semilocal search for the defect's structures."]}}